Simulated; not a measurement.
{"formula": "ZrTi2Rh2In3", "space_group": "Amm2", "property": "Bader charges", "method": {"name": "r²SCAN, with Bader's analysis of the density", "program": "our DFT code", "known_error": "In our tests on over 100 crystals, our DFT code's and VASP's mean charges of an element differed by 0.01 e in the median, and by about 0.3 e at most, in perchlorates, where our DFT code's match a calculation with all the electrons."}, "notes": ["A Bader charge is not an oxidation state: in a salt it's usually smaller, and in an alloy it also counts how the atoms share the space.", "Our own script averages the atoms' charges, and gives any maximum of the density on a bond between two like atoms of a non-metal or metalloid to those atoms.", "Electrons between the atoms, as in an electride, count as an atom's unless the density has a maximum there."], "values": {"mean_charges_e": {"Zr": 1.48, "Ti": 1.37, "Rh": -1.57, "In": -0.36}, "mean_basin_volumes_Å3": {"Zr": 14.2, "Ti": 11.2, "Rh": 21.8, "In": 22.5}}, "structure": {"cell": {"a": 3.162, "b": 12.727, "c": 7.336}, "sites": [["Zr", "2a", 0, 0, 0], ["Ti", "4d", 0, 0.2101, 0.3669], ["Rh", "4e", 0.5, 0.1709, 0.0815], ["In", "2b", 0.5, 0, 0.3501], ["In", "4e", 0.5, 0.12, 0.6947]], "relaxed_in": "r²SCAN", "starting_structure": "a calculated one from the Open Quantum Materials Database"}, "ground_state": {"method": "r²SCAN", "program": "our DFT code", "energy_above_hull_meV_per_atom": 22, "magnetic_order": "none"}, "run_times": {"this_property": ["Our DFT code, r²SCAN single point with Bader charges (8 atoms, 600 k-points): 43 s on 4 vCPUs (AMD EPYC)."]}}